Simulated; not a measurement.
{"formula": "NiSe2", "space_group": "Pnnm", "property": "a calculation that gave no result", "of": {"calculation": "spin-polarised G₀W₀", "settings": {"start": "r²SCAN"}}, "method": {"name": "spin-polarised G₀W₀, for the crystal as relaxed in r²SCAN", "program": "VASP 6.6.1"}, "notes": ["The remaining notes are on the crystal's structure and ground state.", "r²SCAN's large moments can open a gap in a chalcogenide or pnictide of Fe, Co or Ni that is really a metal, as FeSe is, though a real gap may also be over twice as wide.", "r²SCAN can choose the wrong magnetic order, or give one to a crystal that really has none."], "caution": "The crystal's structure or ground state is in some doubt; see the notes after the results.", "structure": {"cell": {"a": 4.946, "b": 6.053, "c": 3.74}, "sites": [["Ni", "2a", 0, 0, 0], ["Se", "4g", 0.1948, 0.3817, 0]], "relaxed_in": "r²SCAN", "starting_structure": "a calculated one from the Materials Project"}, "ground_state": {"method": "r²SCAN", "program": "our DFT code", "energy_above_hull_meV_per_atom": 0, "magnetic_order": "antiferromagnetic"}, "notes_on_the_results": {"notes": ["In so large a cell the basis's effect is found with parallel spins, and with those r²SCAN+U left no gap.", "The remaining notes are on the crystal's structure and ground state.", "A non-collinear magnetic order, of which none was calculated, is likely to be lower.", "In its magnetic order, a distortion strains the crystal by up to 0.4% and shifts atoms by up to 0.03 Å, which is averaged out in the structure that is given."]}, "run_times": {"this_calculation": ["VASP, ground state for G₀W₀, unfinished, 2 runs (6 atoms, 2 k-points): 42 to 51 s each on 16 vCPUs."]}}